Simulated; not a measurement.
{"material": "amorphous Ti₅₁Al₃₁Nb₁₈ oxide", "nominal_atomic_percent": {"Al": 10.56, "Nb": 6.13, "O": 65.93, "Ti": 17.38}, "how_its_cells_were_made": "The learned potential PET-MAD-S 1.6 cooled 6 melts of about 98 atoms (starting temperature 3000 to 3500 K) at 67 to 78 K/ps, with its pressure corrected to DFT's, to 45% of their starting temperature, and then to 300 K in a few ps. VASP, in r²SCAN+rVV10 without spin, then relaxed each glass's atoms and volume at 0 K. Springs kept the hot anions from pairing. So fast a quench leaves more disorder than a real glass has, and the composition may really crystallise or unmix.", "cell": "Number 3 of 6. One cell's values scatter about the glass's.", "atoms_in_the_cell": {"Al": 10, "Nb": 6, "O": 64, "Ti": 17}, "structure": {"method": "A learned potential's quench, last relaxed in r²SCAN+rVV10 by our DFT code.", "cubic_cell_side_angstrom": 10.359, "positions_angstrom": {"Al": [[2.74, 6.85, 9.48], [2.52, 3.05, 5.03], [4.39, 5.03, 5.6], [9.97, 2.52, 9.65], [8.09, 9.15, 5.69], [2.92, 0.04, 4.78], [8.02, 8.08, 0.24], [5.77, 0.95, 4.1], [8.29, 10.25, 8.94], [0.36, 5.27, 10.25]], "Nb": [[7.7, 6.15, 5.28], [5.26, 8.26, 3.6], [1.02, 9.79, 9.16], [5.97, 6.23, 8.38], [6.1, 0.59, 1.06], [0.64, 9.11, 3.66]], "O": [[0.08, 2.79, 7.8], [9.63, 5.12, 1.3], [1.71, 0.48, 0.52], [8.32, 5.67, 3.53], [1.03, 7.86, 2.32], [0.96, 3.72, 9.72], [7.89, 10.1, 7.18], [6.2, 9.86, 2.63], [7.07, 7.98, 4.72], [7.42, 1.85, 0.97], [8.34, 2.61, 3.21], [8.47, 3.51, 9.89], [1.27, 4.0, 5.9], [6.75, 4.34, 1.46], [3.99, 5.05, 1.92], [9.83, 0.73, 9.42], [3.28, 8.02, 8.02], [3.62, 7.73, 2.85], [3.52, 3.74, 6.6], [7.35, 0.44, 4.85], [3.09, 2.49, 8.66], [9.55, 9.65, 4.82], [4.56, 7.84, 5.33], [0.4, 9.3, 7.5], [10.31, 1.94, 4.96], [10.2, 2.44, 1.21], [5.49, 1.92, 5.59], [5.19, 1.87, 2.67], [5.13, 2.08, 0.05], [9.45, 5.08, 5.74], [8.67, 7.61, 6.53], [8.07, 2.68, 6.29], [5.04, 0.31, 7.54], [5.73, 4.67, 9.52], [9.06, 8.59, 9.24], [7.01, 6.72, 10.21], [5.8, 2.84, 7.82], [4.55, 10.09, 0.03], [4.55, 10.07, 4.36], [1.41, 8.09, 9.72], [4.38, 6.78, 10.15], [2.83, 2.49, 1.11], [2.0, 0.13, 3.29], [2.11, 2.72, 3.31], [2.06, 8.9, 5.18], [2.84, 5.98, 5.16], [7.28, 5.65, 7.26], [1.1, 6.91, 6.66], [7.25, 9.7, 0.07], [2.72, 0.07, 8.67], [5.96, 8.2, 8.29], [7.36, 1.42, 8.75], [10.06, 0.3, 2.66], [1.21, 5.47, 3.25], [10.2, 7.25, 4.36], [4.0, 3.83, 4.27], [1.85, 6.02, 0.57], [6.01, 7.03, 2.33], [2.34, 5.45, 8.44], [6.05, 5.4, 5.0], [2.83, 1.45, 5.78], [8.83, 7.84, 1.75], [9.97, 6.1, 8.9], [4.59, 6.03, 7.12]], "Ti": [[3.32, 1.32, 10.1], [6.64, 2.99, 9.61], [9.97, 7.53, 7.83], [5.66, 5.87, 0.95], [9.78, 3.23, 6.17], [3.02, 7.5, 6.24], [1.23, 1.58, 1.98], [9.03, 1.12, 4.01], [9.65, 6.51, 2.59], [1.89, 3.83, 8.0], [6.94, 1.41, 6.85], [4.58, 9.3, 8.61], [0.83, 5.84, 5.19], [2.46, 6.34, 2.27], [4.3, 2.1, 7.07], [3.88, 3.28, 2.52], [8.37, 3.57, 1.61]]}}, "density": {"method": "The volume that VASP's r²SCAN+rVV10 gave after the learned potential's quench.", "known_error": "It was 4% from the measured density (root mean square) in 45 oxide glasses and dense films.", "g_per_cm3": 3.98}, "thermal_conductivity": {"method": "Calculated by the harmonic theory of Allen and Feldman, in r²SCAN+rVV10 without spin, by our plane-wave PAW DFT code. That relaxed the cell's atoms again at its volume, to 0.003 eV/Å, and found its force constants by perturbation theory, at 500 eV and Γ. They were interpolated to 4×4×4 wavevectors, with the long-ranged forces of the Born charges. A mode's diffusivity sums its couplings to the others by the heat flux, and we gave that sum's delta function a Gaussian's standard deviation of 1.4 meV, which is four spacings of the lower half of the modes. The modes have Bose–Einstein statistics, and the structure is frozen at every temperature. Anharmonicity, the long free paths of sound waves, any electrons' heat and a film's interfaces are left out.", "known_error": "It usually reads low, and it failed its check on films. For about 55 bulk oxide glasses at room temperature, it gave a median 0.8 of the measured value, and 0.65 to 1.1 for eight in ten. About a quarter of those were measured as diffusivities, which we multiplied by our own heat capacities. For 19 oxide and nitride films the median was 0.8 too, but that range was 0.5 to 1.6, and it predicted the changes between one laboratory's films no better than assuming none. In–Zn and In–Ga–Zn oxides read 0.45 to 0.75, and no oxide of Hf or Zr could be checked. Other temperatures are nearly unchecked, and the cold values can be much lower still, as Si₃N₄'s was at 100 K.", "at_300_k_w_per_m_k": 1.16, "along_x_y_and_z_at_300_k_w_per_m_k": [1.12, 1.2, 1.16], "by_temperature_w_per_m_k": {"100 K": 0.491, "150 K": 0.739, "200 K": 0.925, "250 K": 1.06, "300 K": 1.16, "400 K": 1.29, "500 K": 1.36, "600 K": 1.41}}, "dielectric_response": {"method": "Perturbation theory in r²SCAN+rVV10 by our DFT code, on a shifted 2×2×2 mesh, with the ions' part from the harmonic modes at Γ. One soft mode can dominate that part in a cell.", "known_error": "These weren't themselves checked against measurements. In 356 oxide cells both constants were a median 2% above those of a method in VASP, whose static constant erred by about 25% against measured oxides. That one was 1.6 to 1.8 times too high for five of nine films with much La or Zr, and only 0.4 to 0.6 of the four highest measured constants, those of Nb₂O₅, SrTa₂O₆, LaLuO₃ and a bismuth borate.", "electronic_dielectric_constant": 4.73, "static_dielectric_constant": 20.7, "mean_born_charges_e": {"Al": 3.3, "Nb": 5.98, "O": -2.4, "Ti": 4.99}}, "run_times": ["r²SCAN+rVV10 relaxation, perturbation theory with a field and Allen–Feldman sums in our DFT code (97 atoms): 412 s on 16 vCPUs (AMD EPYC)."]}